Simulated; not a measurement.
{"layers_of": "CN", "formula": "CN", "series": "Only the coverage changes.", "face": "TaSi₂(10-12)", "about": "Part of a network of reactions for the thermal atomic layer deposition of TaSi2 on itself. The slab was cut from the crystal at rev-vdW-DF2's lattice (a = 4.800, c = 6.586 Å), and is 7.6 Å thick, with its lowest 52% of atoms held and Si outermost. In rev-vdW-DF2 it had the lowest surface energy of 24 endings of 6 low-index faces that aren't polar, each in its smallest cell, at chemical potentials midway between those of the film's equilibria with its two neighbouring solids. In rev-vdW-DF2's tests of this slab with Cl, CO and an adatom, a finer k-mesh than the energies' moved an energy of adsorption by up to 0.009 eV (0.6%), a wider cell (where the site was the same) by 0.01 eV (0.7%), and more held layers by 0.06 eV (3.8%), where the percentages are of those energies' mean size.", "method": "Plane-wave PAW DFT in our DFT code. rev-vdW-DF2 made the structures and vibrations, from starts that learned potentials proposed, and r²SCAN+rVV10, optB88-vdW and RPBE are single points on those structures. optB88-vdW is close kin to rev-vdW-DF2, so their agreement shows little. RPBE has no dispersion, so it binds large fragments too weakly, to the slab and to each other. A star marks what is adsorbed. Energies are electronic, with no zero-point energy unless they say so. PET-MAD ran with D3 dispersion. The slab is Ta27Si60, with its lowest 45 atoms held, in a cell of 1.53 nm² by 25 Å, with a dipole correction. Its k-mesh is 2×2 shifted for structures and 3×3 shifted for energies, which are extrapolated from a Gaussian smearing of 0.2 eV. Each energy had a search for lower electronic states. rev-vdW-DF2's also tested for a magnet, and the other methods have spin only where it found one. Each layer is the lowest that was found with every copy whole and touching the slab, and with no atom of the slab over about 1.8 Å from its site. It has to repeat with the cell, so an order that doesn't fit is missed. Copies may not come within bonding distance, of about 1.25 single bonds, except by metal, Si or B atoms, or as bare P. Nothing here tests a layer against breaking up, or against a compound of the film.", "known_errors": ["Against 9 binding energies of H, O and small molecules on Ru, Rh and Ir, derived from measurements, the mean absolute error was 0.33 eV (29% of the mean size) in rev-vdW-DF2, 0.49 (43%) in r²SCAN+rVV10, 0.33 (29%) in optB88-vdW and 0.29 (25%) in RPBE. In rev-vdW-DF2, all of them were too strong. RPBE's error is mostly that of NH₃ and two alkanes, which it binds too weakly or not at all. In rev-vdW-DF2, 7 differences between them of over 0.2 eV (0.61 on average) were 25% off, and 100% had the right sign. So rev-vdW-DF2 missed our pass mark (0.2 eV and 25%, with differences under 50% off and 85% right in sign). Trends between faces are barely tested. No measured case had a halogen, a precursor or a large ligand, or was on Mo or a compound.", "Against the 7 densest layers seen in vacuum on Ru and Rh, the mean absolute error was 0.10 of a layer (17% of the mean size) in rev-vdW-DF2, 0.14 (23%) in r²SCAN+rVV10, 0.10 (17%) in optB88-vdW and 0.08 (14%) in RPBE. Ours end where one more molecule binds by under 30 kT, partly at assumed temperatures, and Cl's and Br's were 56% and 31% too dense in rev-vdW-DF2, though slow sticking may limit the measured ones. Against 2 measured falls of binding with coverage on Ru, the mean absolute error was 0.18 eV (41% of the mean size) in rev-vdW-DF2, 0.15 (34%) in r²SCAN+rVV10, 0.18 (40%) in optB88-vdW and 0.07 (16%) in RPBE. So rev-vdW-DF2 met our pass mark (20% in the layers, and 0.2 eV and 50% in the falls). No measured case was of a large ligand, or on Mo or a compound.", "For 42 random fragments and faces, a search twice as long from another seed differed by 0.010 eV a copy on average over 216 counts (4% of their mean change with coverage), and 0.24 at worst, where no atom of the slab had moved by over 0.8 Å. Where one had, it was 0.037 eV a copy on average over 69 counts (11% of their mean change with coverage), and 0.23 at worst.", "In 54 random cases with no spin in the narrower cells, VASP's r²SCAN+rVV10 gave the changes in a copy's mean energy with coverage within 0.011 eV of this program's on average (2.4% of their mean size), and 0.05 eV at worst."], "search": "At each count the learned potential PET-MAD began 80 to 96 relaxations, of ordered and random arrangements and of changes to the lowest. Another learned potential also ranked the lowest, with short anneals. DFT relaxed up to 5 of each count, and a lower one may exist.", "reaction": "CH4(g) + NH3(g) → CN* + 3.5 H2(g)", "how_to_read": "A further copy's energy is the mean for those added since the row before. Structures have z from the clean slab's highest atom. Only the last listed copy vibrates, with everything else still, and it needn't be a typical one.", "clean_face_in_rev-vdW-DF2": {"sides_Å": [[14.3, 0.0], [-4.64, 10.68]], "repeats_of_its_smallest_cell": 3, "work_function_eV": 4.94, "highest_atoms_Å": "Si 5.92 6.02 -2.36; Si 2.70 2.46 -2.36; Si 9.14 9.58 -2.36; Si 8.87 4.92 -1.91; Si 5.65 1.36 -1.91; Si -2.21 8.48 -1.91; Si 10.40 1.93 -1.41; Si 2.54 9.04 -1.41; Si -0.68 5.49 -1.41; Ta 6.73 8.53 -1.60; Ta 3.51 4.97 -1.60; Ta 0.29 1.41 -1.60; Ta 6.55 3.79 -1.23; Ta 3.32 0.23 -1.23; Ta 9.77 7.35 -1.23; Ta 7.91 0.91 -0.78; Ta 0.05 8.03 -0.78; Ta 11.13 4.47 -0.78; Si 12.21 0.26 -0.68; Si 4.35 7.38 -0.68; Si 1.12 3.83 -0.68; Si 7.38 6.23 -0.38; Si 4.16 2.67 -0.38; Si -3.71 9.79 -0.38; Si 4.90 9.77 -0.04; Si 1.68 6.21 -0.05; Si 12.76 2.65 -0.04; Si 8.87 3.31 0.00; Si 1.00 10.43 0.00; Si -2.22 6.87 0.00"}, "layers": [{"copies": 1, "per_nm²": 0.7, "each_further_copy_eV": {"rev-vdW-DF2": 1.88, "r²SCAN+rVV10": 2.26, "optB88-vdW": 1.86, "RPBE": 2.55, "range": "0.69 eV, 32% of their mean size (0.40 eV without RPBE)", "signs": "agree"}, "in_rev-vdW-DF2": {"copies_by_their_bonds": {"C to 2 Ta; N to 1 Si and 1 Ta": 1}, "bonds_to_the_slab_Å": {"C–Ta": "2.09 to 2.37", "N–Si": "1.85", "N–Ta": "2.27"}, "mean_bader_charge_e": -1.49, "work_function_eV": 4.93, "largest_move_of_a_slab_atom_Å": 0.19, "the_last_copy's_wavenumbers_cm-1": "288 336 429 451 491 1427", "structure_Å": "C 9.57 5.82 0.44; N 9.63 4.64 0.93"}}, {"copies": 4, "per_nm²": 2.6, "each_further_copy_eV": {"rev-vdW-DF2": 1.87, "r²SCAN+rVV10": 2.18, "optB88-vdW": 1.8, "RPBE": 2.58, "range": "0.78 eV, 37% of their mean size (0.38 eV without RPBE)", "signs": "agree"}, "mean_of_all_copies_eV": {"rev-vdW-DF2": 1.87, "r²SCAN+rVV10": 2.2, "optB88-vdW": 1.81, "RPBE": 2.57}, "in_rev-vdW-DF2": {"copies_by_their_bonds": {"C to 2 Ta; N to 1 Si and 1 Ta": 2, "C to 2 Si and 1 Ta; N to 1 Si and 1 Ta": 2}, "bonds_to_the_slab_Å": {"C–Si": "1.86 to 1.91", "C–Ta": "2.06 to 2.40", "N–Si": "1.75 to 1.84", "N–Ta": "2.19 to 2.32"}, "to_the_nearest_other_copy_Å": "2.69 to 4.90", "mean_bader_charge_e": -2.02, "work_function_eV": 4.98, "largest_move_of_a_slab_atom_Å": 0.46, "the_last_copy_is_bonded": "C to 2 Ta; N to 1 Si and 1 Ta", "the_last_copy's_wavenumbers_cm-1": "254 351 461 463 552 1505", "structure_Å": "C 9.54 5.82 0.44; N 9.63 4.64 0.92; C 2.22 4.64 0.29; N 3.44 4.09 0.42; C -1.07 1.00 0.25; N 0.17 0.51 0.47; C -1.12 9.19 0.53; N -2.11 9.93 0.78"}}, {"copies": 6, "per_nm²": 3.9, "each_further_copy_eV": {"rev-vdW-DF2": 2.07, "r²SCAN+rVV10": 2.37, "optB88-vdW": 2.03, "RPBE": 2.73, "range": "0.70 eV, 30% of their mean size (0.34 eV without RPBE)", "signs": "agree"}, "mean_of_all_copies_eV": {"rev-vdW-DF2": 1.94, "r²SCAN+rVV10": 2.25, "optB88-vdW": 1.88, "RPBE": 2.62}, "in_rev-vdW-DF2": {"copies_by_their_bonds": {"C to 1 Si and 2 Ta; N to 1 Si and 1 Ta": 3, "C to 2 Si and 1 Ta; N to 1 Si and 1 Ta": 3}, "bonds_to_the_slab_Å": {"C–Si": "1.86 to 2.21", "C–Ta": "2.10 to 2.46", "N–Si": "1.77 to 1.84", "N–Ta": "2.25 to 2.26"}, "to_the_nearest_other_copy_Å": "3.23 to 3.24", "mean_bader_charge_e": -2.1, "work_function_eV": 5.05, "largest_move_of_a_slab_atom_Å": 0.39, "the_last_copy_is_bonded": "C to 2 Si and 1 Ta; N to 1 Si and 1 Ta", "the_last_copy's_wavenumbers_cm-1": "340 386 480 559 663 1169", "structure_Å": "C 6.17 2.35 0.40; N 6.37 1.19 0.95; C 9.39 5.91 0.40; N 9.59 4.75 0.95; C -1.69 9.47 0.40; N -1.49 8.31 0.95; C 13.28 1.04 0.27; N 14.52 0.52 0.48; C 2.20 4.59 0.28; N 3.44 4.08 0.48; C 5.42 8.15 0.28; N 6.66 7.64 0.48"}}, {"copies": 8, "per_nm²": 5.2, "mean_of_all_copies_eV": {"rev-vdW-DF2": 2.11, "r²SCAN+rVV10": 2.42, "optB88-vdW": 2.02, "RPBE": 2.71}, "in_rev-vdW-DF2": {"copies_by_their_bonds": {"C to 2 Ta; N to 1 Si and 1 Ta": 4, "C to 2 Si and 1 Ta; N to 1 Si and 1 Ta": 2, "C to 1 Si": 2}, "bonds_to_the_slab_Å": {"C–Si": "1.84 to 1.90", "C–Ta": "2.05 to 2.46", "N–Si": "1.73 to 1.85", "N–Ta": "2.16 to 2.44"}, "to_the_nearest_other_copy_Å": "2.68 to 3.49", "mean_bader_charge_e": -1.57, "work_function_eV": 6.19, "largest_move_of_a_slab_atom_Å": 1.1, "the_last_copy_is_bonded": "C to 1 Si", "the_last_copy's_wavenumbers_cm-1": "45 55 292 313 402 2158", "structure_Å": "C 9.63 5.81 0.39; N 9.68 4.68 0.96; C 6.69 2.01 0.53; N 5.71 2.75 0.78; C 2.18 4.63 0.27; N 3.38 4.05 0.44; C 8.19 8.58 0.04; N 9.25 8.73 0.69; C -2.00 6.46 1.92; N -1.82 6.26 3.06; C -1.06 1.09 0.27; N 0.23 0.68 0.48; C -1.20 9.07 0.52; N -2.16 9.82 0.85; C 5.42 9.40 1.98; N 5.66 9.09 3.08"}}, {"copies": 10, "per_nm²": 6.5, "mean_of_all_copies_eV": {"rev-vdW-DF2": 2.24, "r²SCAN+rVV10": 2.54, "optB88-vdW": 2.13, "RPBE": 2.78}, "in_rev-vdW-DF2": {"copies_by_their_bonds": {"C to 1 Si": 4, "C to 2 Ta; N to 1 Si and 1 Ta": 4, "C to 2 Si and 1 Ta; N to 1 Si and 1 Ta": 2}, "bonds_to_the_slab_Å": {"C–Si": "1.84 to 1.90", "C–Ta": "2.06 to 2.45", "N–Si": "1.73 to 1.84", "N–Ta": "2.16 to 2.44"}, "to_the_nearest_other_copy_Å": "2.68 to 3.46", "mean_bader_charge_e": -1.41, "work_function_eV": 6.96, "largest_move_of_a_slab_atom_Å": 0.48, "the_last_copy_is_bonded": "C to 1 Si", "the_last_copy's_wavenumbers_cm-1": "56 72 281 310 424 2162", "structure_Å": "C 2.21 4.65 0.27; N 3.43 4.07 0.39; C 5.46 9.58 2.00; N 5.78 9.46 3.11; C 1.22 10.25 1.95; N 1.37 10.14 3.10; C -2.03 6.54 1.91; N -1.90 6.35 3.05; C -1.19 9.07 0.52; N -2.15 9.81 0.86; C 6.73 2.05 0.49; N 5.76 2.81 0.75; C 8.17 8.68 0.04; N 9.25 8.76 0.69; C 9.63 5.78 0.46; N 9.67 4.62 0.96; C 13.26 1.12 0.29; N 14.54 0.71 0.50; C 6.72 6.09 1.46; N 6.30 5.96 2.54"}}, {"copies": 12, "per_nm²": 7.9, "mean_of_all_copies_eV": {"rev-vdW-DF2": 2.38, "r²SCAN+rVV10": 2.7, "optB88-vdW": 2.25, "RPBE": 2.92}, "in_rev-vdW-DF2": {"copies_by_their_bonds": {"C to 1 Si": 5, "C to 2 Ta; N to 1 Si and 1 Ta": 3, "C to 2 Si and 1 Ta; N to 1 Si and 1 Ta": 2, "C to 1 Si and 2 Ta; N to 1 Si and 1 Ta": 1, "C to 1 Si and 1 Ta; N to 1 Si": 1}, "bonds_to_the_slab_Å": {"C–Si": "1.84 to 2.38", "C–Ta": "2.04 to 2.46", "N–Si": "1.73 to 1.85", "N–Ta": "2.14 to 2.42"}, "to_the_nearest_other_copy_Å": "2.48 to 3.29", "mean_bader_charge_e": -1.33, "work_function_eV": 7.29, "largest_move_of_a_slab_atom_Å": 1.28, "the_last_copy_is_bonded": "C to 1 Si and 1 Ta; N to 1 Si", "the_last_copy's_wavenumbers_cm-1": "157 325 366 411 497 1800", "structure_Å": "C -1.83 6.31 1.85; N -1.49 5.93 2.89; C 13.21 1.07 0.24; N 14.50 0.66 0.44; C 2.09 4.69 0.26; N 3.28 4.04 0.45; C 9.83 6.05 0.40; N 9.80 5.00 1.08; C 2.74 6.96 2.08; N 3.22 7.26 3.10; C 5.44 9.62 1.95; N 5.83 9.67 3.05; C -1.20 9.04 0.50; N -2.17 9.80 0.82; C 6.45 1.91 0.28; N 5.56 2.71 0.66; C 1.03 10.36 2.03; N 1.08 10.42 3.20; C 8.14 8.54 0.05; N 9.16 8.75 0.73; C 6.50 6.24 1.73; N 6.86 6.28 2.84; C 8.78 1.53 1.04; N 9.09 2.42 1.80"}}, {"copies": 14, "per_nm²": 9.2, "mean_of_all_copies_eV": {"rev-vdW-DF2": 2.43, "r²SCAN+rVV10": 2.75, "optB88-vdW": 2.29, "RPBE": 2.96}, "in_rev-vdW-DF2": {"copies_by_their_bonds": {"C to 1 Si": 7, "C to 2 Ta; N to 1 Si and 1 Ta": 3, "C to 2 Si and 1 Ta; N to 1 Si and 1 Ta": 2, "C to 1 Si and 2 Ta; N to 1 Si and 1 Ta": 1, "C to 3 Si and 1 Ta; N to 1 Si and 1 Ta": 1}, "bonds_to_the_slab_Å": {"C–Si": "1.82 to 2.39", "C–Ta": "2.01 to 2.41", "N–Si": "1.71 to 1.81", "N–Ta": "2.08 to 2.42"}, "to_the_nearest_other_copy_Å": "2.60 to 3.21", "copies_under_a_slab_atom": 1, "mean_bader_charge_e": -1.38, "work_function_eV": 7.64, "largest_move_of_a_slab_atom_Å": 1.33, "the_last_copy_is_bonded": "C to 1 Si", "the_last_copy's_wavenumbers_cm-1": "58 92 282 306 424 2166", "structure_Å": "C 8.17 8.72 0.03; N 9.25 8.76 0.67; C 13.27 1.19 0.24; N 14.54 0.76 0.51; C 1.32 10.12 1.95; N 1.49 9.96 3.10; C -0.76 3.44 2.28; N -0.34 3.87 3.28; C 6.84 2.10 0.47; N 5.84 2.85 0.73; C 9.55 5.76 0.33; N 9.59 4.64 0.92; C 0.01 6.00 0.37; N 0.97 6.92 0.72; C -2.33 6.95 2.24; N -2.80 7.54 3.12; C -1.26 9.09 0.46; N -2.17 9.88 0.81; C 2.39 4.62 0.36; N 3.52 3.88 0.18; C 3.22 6.66 2.58; N 3.55 6.81 3.68; C 10.24 2.22 2.06; N 10.83 1.73 2.94; C 6.78 5.92 1.39; N 6.45 5.62 2.48; C 5.52 9.43 1.96; N 5.88 9.06 3.01"}}, {"copies": 18, "per_nm²": 11.8, "mean_of_all_copies_eV": {"rev-vdW-DF2": 2.52, "r²SCAN+rVV10": 2.84, "optB88-vdW": 2.36, "RPBE": 3.08}, "in_rev-vdW-DF2": {"copies_by_their_bonds": {"C to 1 Si": 6, "C to 1 Si and 2 Ta; N to 1 Si and 1 Ta": 5, "N to 1 Si": 3, "C to 1 Si and 1 Ta; N to 2 Si and 1 Ta": 2, "C to 2 Si and 3 Ta; N to 1 Si and 1 Ta": 1, "C to 2 Si and 1 Ta; N to 1 Si and 1 Ta": 1}, "bonds_to_the_slab_Å": {"C–Si": "1.82 to 2.40", "C–Ta": "2.05 to 2.71", "N–Si": "1.69 to 1.86", "N–Ta": "2.03 to 2.32"}, "to_the_nearest_other_copy_Å": "2.68 to 3.05", "copies_under_a_slab_atom": 3, "mean_bader_charge_e": -1.43, "work_function_eV": 7.89, "largest_move_of_a_slab_atom_Å": 1.72, "the_last_copy_is_bonded": "C to 2 Si and 1 Ta; N to 1 Si and 1 Ta", "the_last_copy's_wavenumbers_cm-1": "264 326 404 622 644 1350", "structure_Å": "C 7.48 3.46 2.87; N 6.98 3.20 3.89; C 8.85 2.25 0.37; N 10.15 2.44 -0.09; C 3.78 3.10 1.73; N 3.55 3.38 2.84; C 5.17 -0.09 3.41; N 5.04 -0.03 4.57; C 5.19 5.17 -0.05; N 4.35 6.09 0.15; C 4.66 9.65 3.54; N 4.15 9.50 2.48; C 2.06 1.73 -0.16; N 1.15 2.60 0.09; C -0.89 9.82 0.66; N -1.35 8.61 1.06; C 9.44 5.97 0.43; N 9.51 4.89 1.09; C 6.97 6.70 1.59; N 6.75 6.96 2.70; C 11.07 2.20 3.67; N 11.31 2.30 2.51; C -3.98 10.38 1.53; N -4.17 10.81 2.60; C 8.42 8.84 -0.08; N 7.56 9.73 0.13; C -0.38 4.72 3.46; N 0.07 5.33 2.54; C -2.15 6.06 0.32; N -0.80 6.15 -0.08; C 10.87 7.45 2.82; N 10.39 7.25 3.87; C 5.44 1.65 -0.30; N 6.08 0.93 0.77; C 1.66 8.75 1.11; N 1.16 7.53 1.14"}}], "denser_layers": "With 22 copies DFT's relaxations left no such layer: one of the slab's atoms left its site (2 starts). So the last row is where the search ended, and a real layer may saturate before or after it.", "unevenness": "In rev-vdW-DF2 these counts lie above patches of a thinner and a denser layer: 12 (0.43 eV a cell). Either the copies gather into islands, or the denser layer rebuilds the face, or the cell or the search missed a lower arrangement.", "lower_structures": ["In rev-vdW-DF2, with 14 in the cell, a start in which two copies came within bonding distance ended 0.81 eV a cell lower, so that layer is at best metastable."], "whether_the_methods_agree_on_further_copies": {"margin_eV": 0.05, "on_each_member's_sign": {"agree": 3, "disagree": 0}, "on_each_pair's_order": {"agree": 2, "disagree": 0, "too_close_to_tell": 1}}, "doubts": ["Some of these results are doubtful; see the notes after them."], "notes_on_the_results": {"doubts": ["With 8, 12, 14, 18 in the cell, atoms of the slab move by up to 1.7 Å, which the listed structures don't show. So those energies include a lifting of atoms or a rebuilding of the face, which wasn't searched for itself. They can lie several eV a cell above the lowest, so no further copy's energy is listed between such a row and the next."]}, "run_times": ["a search for a fragment's layers with the learned potential PET-MAD (139 atoms): 4,222 s on 16 vCPUs (AMD EPYC).", "anneals by molecular dynamics, and relaxations with a learned potential, and not DFT, 9 runs (89 to 131 atoms): 108 to 130 s each on one shared H100.", "relaxations with a learned potential, and not DFT, 9 runs (89 to 131 atoms): 1 to 2 s each on one shared H100.", "rev-vdW-DF2 relaxation of a slab in our DFT code, 37 runs (87 to 131 atoms): 36 to 543 s each on 16 vCPUs (AMD EPYC, Intel Xeon).", "rev-vdW-DF2 single point on a slab in our DFT code, with a search for lower electronic states, 10 runs (87 to 123 atoms): 24 to 676 s each on 16 vCPUs (AMD EPYC).", "r²SCAN+rVV10 single point on a slab in our DFT code, with a search for lower electronic states, 9 runs (87 to 123 atoms): 135 to 409 s each on 16 vCPUs (AMD EPYC).", "optB88-vdW single point on a slab in our DFT code, with a search for lower electronic states, 9 runs (87 to 123 atoms): 43 to 141 s each on 16 vCPUs (AMD EPYC).", "RPBE single point on a slab in our DFT code, with a search for lower electronic states, 9 runs (87 to 123 atoms): 48 to 113 s each on 16 vCPUs (AMD EPYC).", "rev-vdW-DF2 force constants of an adsorbate by finite differences in our DFT code, 8 runs (89 to 123 atoms): 363 to 652 s each on 16 vCPUs (AMD EPYC, Intel Xeon)."]}